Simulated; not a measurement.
{"formula": "LiNH2", "space_group": "I-4", "property": "electric field gradients and quadrupole couplings", "method": {"name": "r²SCAN", "program": "dft", "known_error": "In our tests on 74 crystals, 83 quadrupole couplings of various elements lay typically 10% from the measured ones, and within 25% four times in five, though small ones can be far off."}, "notes": ["The gradients are for atoms at rest. Vzz is the tensor's principal value of largest size. A coupling is the size of eQVzz/h, for the isotope's tabulated quadrupole moment Q (Stone, IAEA, INDC(NDS)-0833, 2021). A site's number counts its element's sites in the structure's order.", "Our tests had no ²H, and no ¹⁴N in a molecule. Where water or a CH₃, NH₃ or NH₄ group turns, a measured coupling is an average, and can be far smaller.", "The remaining notes are on the crystal's structure and ground state.", "The gap in r²SCAN is typically 20 to 30% too narrow, by our tests."], "caution": "Some of these results are doubtful; see the notes after them.", "structure": {"cell": {"a": 4.942, "c": 10.257}, "sites": [["Li", "2a", 0, 0, 0], ["Li", "2c", 0, 0.5, 0.25], ["Li", "4e", 0, 0, 0.2435], ["N", "8g", 0.2309, 0.255, 0.1341], ["H", "8g", 0.0836, 0.3325, 0.6248], ["H", "8g", 0.1099, 0.7292, 0.4412]], "relaxed_in": "r²SCAN", "starting_structure": "a measured one, of the deuterated compound, from the Crystallography Open Database"}, "values": {"sites": {"Li1": {"Vzz_1e21_V_per_m2": -0.095, "asymmetry": 0.0, "isotope": "7Li", "quadrupole_coupling_size_MHz": 0.091, "highest_NQR_line_MHz": 0.046}, "Li2": {"Vzz_1e21_V_per_m2": 0.141, "asymmetry": 0.0, "isotope": "7Li", "quadrupole_coupling_size_MHz": 0.137, "highest_NQR_line_MHz": 0.068}, "Li3": {"Vzz_1e21_V_per_m2": 0.104, "asymmetry": 0.69, "isotope": "7Li", "quadrupole_coupling_size_MHz": 0.101, "highest_NQR_line_MHz": 0.054}, "N": {"Vzz_1e21_V_per_m2": -7.25, "asymmetry": 0.86, "Vzz_axis": "at 89° to the line to its nearest atom, an H", "isotope": "14N", "quadrupole_coupling_size_MHz": 3.58, "highest_NQR_line_MHz": 3.46}, "H1": {"Vzz_1e21_V_per_m2": 3.85, "asymmetry": 0.1, "isotope": "2H", "quadrupole_coupling_size_MHz": 0.266, "highest_NQR_line_MHz": 0.206}, "H2": {"Vzz_1e21_V_per_m2": 3.77, "asymmetry": 0.11, "isotope": "2H", "quadrupole_coupling_size_MHz": 0.261, "highest_NQR_line_MHz": 0.203}}}, "ground_state": {"method": "r²SCAN", "program": "dft", "energy_above_hull_meV_per_atom": 0, "magnetic_order": "none"}, "notes_on_the_results": {"notes": ["By Löwdin's projections, N's p orbital along the axis of Vzz holds 1.84 electrons, and the two across it 1.41 each on average. These counts move charge from anions to cations, so they compare only between sites with like neighbours, and to about 0.03 electron. In our tests such counts followed large changes of a gradient, but not always those of about 10%.", "Where the asymmetry is near 1, Vzz's sign and axis say little.", "The remaining notes are on the crystal's structure and ground state.", "Only estimates put some other structures of this formula higher, so one may still be lower. They rest partly on a stored DFT result in the DFT code's r²SCAN+rVV10, shifted by a fit to the scale of the DFT code's r²SCAN, and partly on structures that a learned potential relaxed, and DFT didn't."]}, "run_times": {"this_property": ["r²SCAN single point with electric field gradients (16 atoms, 288 k-points): 7 s on 4 vCPUs (AMD EPYC).", "r²SCAN single point (16 atoms, 288 k-points): 9 s on 4 vCPUs (AMD EPYC).", "Together these used 64 vCPU-seconds."]}}